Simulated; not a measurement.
{"formula": "AuS2Cl2", "space_group": "P-1", "property": "spin–orbit splittings at the band edges", "method": {"name": "r²SCAN with spin–orbit coupling", "program": "dft", "known_error": "In our tests on 11 semiconductors with no atom heavier than tellurium, r²SCAN's split-off energies were typically 5% under the measured ones (in Carrier and Wei, arXiv:cond-mat/0403409), while its gaps are usually too narrow, and its spin splittings have had only one test against measurement (Sakano et al., arXiv:1205.3005)."}, "notes": ["The bands, and so the gap, were made self-consistent with spin–orbit coupling, with no atom moved.", "The crystal has an inversion, which with time reversal keeps every level twofold, so no band's spins are split.", "Coordinates of k are in the reciprocal axes of the conventional cell."], "caution": "The crystal's structure or ground state is in some doubt; see the notes after the results.", "values": {"r²SCAN_gap_without_the_coupling_eV": 0.96, "r²SCAN_gap_with_the_coupling_eV": 0.97, "valence_top_at": "Γ", "conduction_bottom_at": "near k = (−0.42, 0.04, 0.25)", "valence_spin_splitting_meV": 0, "valence_spin_splitting_coefficient_α_eV_Å": 0, "conduction_spin_splitting_meV": 0, "conduction_spin_splitting_coefficient_α_eV_Å": 0}, "structure": {"cell": {"a": 6.133, "b": 6.311, "c": 7.86, "alpha": 95.19, "beta": 114.05, "gamma": 109.93}, "sites": [["Au", "2i", 0.1977, 0.3407, 0.0201], ["S", "2i", 0.0746, 0.0977, 0.4159], ["S", "2i", 0.2199, 0.0326, 0.8463], ["Cl", "2i", 0.1829, 0.6597, 0.2243], ["Cl", "2i", 0.4316, 0.6478, 0.7286]], "relaxed_in": "r²SCAN+rVV10", "starting_structure": "a calculated one from the Alexandria database"}, "ground_state": {"method": "r²SCAN+rVV10", "program": "dft", "energy_above_hull_meV_per_atom": 0, "magnetic_order": "none"}, "notes_on_the_results": {"notes": ["Without the coupling, neither edge is a threefold level that lies clear of the other bands, so no split-off energy is given.", "The remaining notes are on the crystal's structure and ground state.", "In our tests on compounds of Rh, Ir, Pd, Pt or Au with oxygen or a halogen, so narrow a gap in r²SCAN+rVV10 was typically 45 to 65% narrower than HSE06's, which may itself be too wide."]}, "run_times": {"this_property": ["r²SCAN single point (10 atoms, 48 k-points): 9 s on 4 vCPUs (AMD EPYC).", "r²SCAN single point (10 atoms, 180 k-points): 11 s on 16 vCPUs (AMD EPYC).", "r²SCAN single point with band energies, 2 runs (10 atoms, 100 k-points): 5 s (bands at 22 k-points) and 15 s (bands at 302 k-points) on 16 vCPUs.", "r²SCAN+SOC single point with band energies (10 atoms, 72 k-points, with a search for the band edges over many further k-points): 14 s on 16 vCPUs (AMD EPYC).", "Together these used 13 vCPU-minutes."]}}